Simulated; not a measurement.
{"formula": "BaPr2NiO5", "space_group": "Immm", "property": "Bader charges", "method": {"name": "r²SCAN+U (U = 2.4 eV on Ni), with Bader's analysis of the density", "program": "our DFT code", "known_error": "In our tests on ten compounds of lanthanides with 4f in the core, our DFT code's charge on the lanthanide was 0.03 to 0.08 e higher than VASP's, and no other element's differed by more."}, "notes": ["Sites are numbered by element in the order of the structure's list, and are given only where an element's atoms differ by 0.05 e or more.", "A Bader charge is not an oxidation state: in a salt it's usually smaller, and in an alloy it also counts how the atoms share the space.", "Our own script averages the atoms' charges, and gives any maximum of the density on a bond between two like atoms of a non-metal or metalloid to those atoms.", "The remaining notes are on the crystal's structure and ground state.", "Pr is calculated as trivalent, with its 4f electrons held in the core, so their moment and levels are left out. Its PAW file is pslibrary's, regenerated with an added f projector that was set by agreement with VASP.", "Pr's filled 4f level can really lie above the anions' bands, and narrow the gap greatly.", "In our tests on oxides of divalent Mn or Ni, the gap in r²SCAN with a U was mostly too narrow, by up to 1.8 eV.", "r²SCAN+U can choose the wrong magnetic order, or give one to a crystal that really has none."], "structure": {"cell": {"a": 3.854, "b": 5.985, "c": 11.832}, "sites": [["Ba", "2a", 0, 0, 0], ["Pr", "4j", 0.5, 0, 0.2976], ["Ni", "2c", 0.5, 0.5, 0], ["O", "2d", 0.5, 0, 0.5], ["O", "8l", 0, 0.2418, 0.3571]], "relaxed_in": "r²SCAN+U (U = 2.4 eV on Ni)", "starting_structure": "a measured one from the Crystallography Open Database"}, "values": {"mean_charges_e": {"Ba": 1.56, "Pr": 2.12, "Ni": 1.25, "O": -1.41}, "charges_of_unlike_sites_e": {"O1": -1.37, "O2": -1.42}, "mean_basin_volumes_Å3": {"Ba": 24.3, "Pr": 17.0, "Ni": 8.9, "O": 13.9}}, "ground_state": {"method": "r²SCAN+U", "program": "our DFT code", "energy_above_hull_meV_per_atom": 0, "magnetic_order_without_4f_moments": "antiferromagnetic"}, "run_times": {"this_property": ["Our DFT code, r²SCAN+U single point with Bader charges (18 atoms, 160 k-points, spin-polarised): 20 s on 16 vCPUs (AMD EPYC)."]}}